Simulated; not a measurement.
{"series": "HfO2 with n Mg on cation sites and n W on cation sites, in a cell of 32 formula units, stress-free", "what_changes": "the number n", "about": "These values are gathered from the members' own records, and the series may have further members that aren't given here. A pair of members is compared in the methods that have both. The methods disagree on it if two put it in opposite orders, each by more than any stated margin, and it's otherwise too close to tell if one is within that margin. Signs are counted likewise. A percentage is null where the mean size is within the margin. Agreement between methods doesn't show that they're right.", "quantities": [{"quantity": "the monoclinic (P2₁/c) phase's energy over the polar phase's, in meV per formula unit", "methods_and_checks": ["DFT, from structures that the learned potential PET-MAD proposed. Each semilocal functional has its own relaxations, and any other method is a single point on those of r²SCAN+rVV10. The nearest checks against measurements follow, for r²SCAN+rVV10. The tetragonal phase's energy over the monoclinic's at 0 K, against the heats of that change in hot HfO2 and ZrO2: 28% too high on 2 values (mark 30%); the change is 98% off. This missed our marks. Whether the dopants with which one lab found a high remanent polarisation (Y, La, Sr, Ba, Nd, Sm and Er) favour polar over monoclinic HfO2, at 6.25%, more than those with a low one (Al, Ga, In, Mg, Co and Ni): 42 of 42 pairs go the right way. This met our marks. The order within either group wasn't tested. Which way HfO2's phases move with more Y, Sr, Ba, Mg or Ce, against experiment: 5 of 6 go the right way. This met our marks. The wrong one is Mg's."], "members": [{"member": "n = 0 (Hf32O64)", "r²SCAN+rVV10": -44.2, "r²SCAN": -61.7, "PBEsol": -60.8, "LDA": -49.6, "HSE06": -69.3, "RPA@r²SCAN": -45.1}, {"member": "n = 1 (Hf30MgWO64)", "r²SCAN+rVV10": -42.8, "r²SCAN": -59.4, "PBEsol": -58.5, "LDA": -47.9, "HSE06": -66.9}, {"member": "n = 2 (Hf28Mg2W2O64)", "r²SCAN+rVV10": -38.8, "r²SCAN": -55.0, "PBEsol": -54.5, "LDA": -44.1, "HSE06": -62.5}], "agreement": {"margin": 2.0, "all methods": {"on_each_member's_sign": {"agree": 3, "disagree": 0}, "on_each_pair's_order": {"agree": 2, "disagree": 0, "too_close_to_tell": 1}}, "r²SCAN against r²SCAN+rVV10": {"on_each_member's_sign": {"agree": 3, "disagree": 0}, "on_each_pair's_order": {"agree": 2, "disagree": 0, "too_close_to_tell": 1}, "mean_difference": -16.8, "mean_absolute_difference_as_percent_of_the_mean_size": 40.0, "mean_absolute_difference_in_changes_between_members_as_percent_of_their_mean_size": 24.1}, "PBEsol against r²SCAN+rVV10": {"on_each_member's_sign": {"agree": 3, "disagree": 0}, "on_each_pair's_order": {"agree": 2, "disagree": 0, "too_close_to_tell": 1}, "mean_difference": -16.0, "mean_absolute_difference_as_percent_of_the_mean_size": 38.2, "mean_absolute_difference_in_changes_between_members_as_percent_of_their_mean_size": 16.7}, "LDA against r²SCAN+rVV10": {"on_each_member's_sign": {"agree": 3, "disagree": 0}, "on_each_pair's_order": {"agree": 2, "disagree": 0, "too_close_to_tell": 1}, "mean_difference": -5.27, "mean_absolute_difference_as_percent_of_the_mean_size": 12.6, "mean_absolute_difference_in_changes_between_members_as_percent_of_their_mean_size": 5.6}, "HSE06 against r²SCAN+rVV10": {"on_each_member's_sign": {"agree": 3, "disagree": 0}, "on_each_pair's_order": {"agree": 2, "disagree": 0, "too_close_to_tell": 1}, "mean_difference": -24.3, "mean_absolute_difference_as_percent_of_the_mean_size": 57.9, "mean_absolute_difference_in_changes_between_members_as_percent_of_their_mean_size": 25.9}}}, {"quantity": "the tetragonal (P4₂/nmc) phase's energy over the polar phase's, in meV per formula unit", "methods_and_checks": ["DFT, from structures that the learned potential PET-MAD proposed. Each semilocal functional has its own relaxations, and any other method is a single point on those of r²SCAN+rVV10. The nearest checks against measurements follow, for r²SCAN+rVV10. The tetragonal phase's energy over the monoclinic's at 0 K, against the heats of that change in hot HfO2 and ZrO2: 28% too high on 2 values (mark 30%); the change is 98% off. This missed our marks. Whether the dopants with which one lab found a high remanent polarisation (Y, La, Sr, Ba, Nd, Sm and Er) favour polar over monoclinic HfO2, at 6.25%, more than those with a low one (Al, Ga, In, Mg, Co and Ni): 42 of 42 pairs go the right way. This met our marks. The order within either group wasn't tested. Which way HfO2's phases move with more Y, Sr, Ba, Mg or Ce, against experiment: 5 of 6 go the right way. This met our marks. The wrong one is Mg's."], "members": [{"member": "n = 0 (Hf32O64)", "r²SCAN+rVV10": 81.3, "r²SCAN": 82.7, "PBEsol": 75.3, "LDA": 68.3, "HSE06": 77.2, "RPA@r²SCAN": 74.4}, {"member": "n = 1 (Hf30MgWO64)", "note": "No value, as the tetragonal phase relaxed to a structure nearer to the polar phase."}, {"member": "n = 2 (Hf28Mg2W2O64)", "note": "Its own record lists a doubt. The cell that is listed as tetragonal is so only on average. It has distorted with the cell's own period, and only 54% of the Hf and Zr that could have eight bonds keep them. An undistorted tetragonal phase would lie higher. In r²SCAN, the tetragonal phase distorted past our own limits for counting it as that phase.", "r²SCAN+rVV10": 41.2, "PBEsol": 38.5, "LDA": 42.0, "HSE06": 27.2}], "agreement": {"margin": 2.0, "all methods": {"on_each_member's_sign": {"agree": 2, "disagree": 0}, "on_each_pair's_order": {"agree": 1, "disagree": 0}}, "PBEsol against r²SCAN+rVV10": {"on_each_member's_sign": {"agree": 2, "disagree": 0}, "on_each_pair's_order": {"agree": 1, "disagree": 0}, "mean_difference": -4.35, "mean_absolute_difference_as_percent_of_the_mean_size": 7.1, "mean_absolute_difference_in_changes_between_members_as_percent_of_their_mean_size": 8.2}, "LDA against r²SCAN+rVV10": {"on_each_member's_sign": {"agree": 2, "disagree": 0}, "on_each_pair's_order": {"agree": 1, "disagree": 0}, "mean_difference": -6.1, "mean_absolute_difference_as_percent_of_the_mean_size": 11.3, "mean_absolute_difference_in_changes_between_members_as_percent_of_their_mean_size": 34.4}, "HSE06 against r²SCAN+rVV10": {"on_each_member's_sign": {"agree": 2, "disagree": 0}, "on_each_pair's_order": {"agree": 1, "disagree": 0}, "mean_difference": -9.05, "mean_absolute_difference_as_percent_of_the_mean_size": 14.8, "mean_absolute_difference_in_changes_between_members_as_percent_of_their_mean_size": 24.7}}}, {"quantity": "the polar phase's gap, in eV", "methods_and_checks": ["DFT, from structures that the learned potential PET-MAD proposed. Each semilocal functional has its own relaxations, and any other method is a single point on those of r²SCAN+rVV10. The gap counts a defect's level. The nearest checks against measurements follow. The HSE06 gap, against a film of Hf0.5Zr0.5O2: 6% too high on 1 value (mark 10%). This met our marks."], "members": [{"member": "n = 0 (Hf32O64)", "r²SCAN+rVV10": 4.98, "r²SCAN": 4.98, "PBEsol": 4.38, "LDA": 4.37, "HSE06": 6.14, "G₀W₀@r²SCAN": 6.47}, {"member": "n = 1 (Hf30MgWO64)", "r²SCAN+rVV10": 2.74, "r²SCAN": 2.78, "PBEsol": 2.41, "LDA": 2.37, "HSE06": 3.78}, {"member": "n = 2 (Hf28Mg2W2O64)", "r²SCAN+rVV10": 2.88, "r²SCAN": 2.91, "PBEsol": 2.53, "LDA": 2.5, "HSE06": 3.94}], "agreement": {"margin": 0.03, "all methods": {"on_each_member's_sign": {"agree": 3, "disagree": 0}, "on_each_pair's_order": {"agree": 3, "disagree": 0}}, "r²SCAN against r²SCAN+rVV10": {"on_each_member's_sign": {"agree": 3, "disagree": 0}, "on_each_pair's_order": {"agree": 3, "disagree": 0}, "mean_difference": 0.0233, "mean_absolute_difference_as_percent_of_the_mean_size": 0.7, "mean_absolute_difference_in_changes_between_members_as_percent_of_their_mean_size": 1.8}, "PBEsol against r²SCAN+rVV10": {"on_each_member's_sign": {"agree": 3, "disagree": 0}, "on_each_pair's_order": {"agree": 3, "disagree": 0}, "mean_difference": -0.427, "mean_absolute_difference_as_percent_of_the_mean_size": 12.1, "mean_absolute_difference_in_changes_between_members_as_percent_of_their_mean_size": 12.1}, "LDA against r²SCAN+rVV10": {"on_each_member's_sign": {"agree": 3, "disagree": 0}, "on_each_pair's_order": {"agree": 3, "disagree": 0}, "mean_difference": -0.453, "mean_absolute_difference_as_percent_of_the_mean_size": 12.8, "mean_absolute_difference_in_changes_between_members_as_percent_of_their_mean_size": 10.7}, "HSE06 against r²SCAN+rVV10": {"on_each_member's_sign": {"agree": 3, "disagree": 0}, "on_each_pair's_order": {"agree": 3, "disagree": 0}, "mean_difference": 1.09, "mean_absolute_difference_as_percent_of_the_mean_size": 30.8, "mean_absolute_difference_in_changes_between_members_as_percent_of_their_mean_size": 5.4}}}, {"quantity": "the barrier to uniform reversal by the tetragonal structure, in meV per formula unit", "methods_and_checks": ["DFT, from structures that the learned potential PET-MAD proposed. Each semilocal functional has its own relaxations, and any other method is a single point on those of r²SCAN+rVV10. A barrier is its top over the starting state, so it leaves out the larger climb from any lower structure on the way. Barriers have no measured values. The nearest checks against measurements follow, for r²SCAN+rVV10. The steepest slope of a uniform reversal's energy against its polarisation, on the route where it's least, against the coercive fields along c of (111) HfO2 films with Ce, Y or Zr: 7.7 times as large on 5 values (mark 50%). This missed our marks. Films switch by nuclei and moving walls."], "members": [{"member": "n = 0 (Hf32O64)", "r²SCAN+rVV10": 85.6, "r²SCAN": 84.6, "PBEsol": 79.8, "LDA": 78.9, "HSE06": 80.2, "RPA@r²SCAN": 83.9}, {"member": "n = 1 (Hf30MgWO64)", "r²SCAN+rVV10": 75.1, "r²SCAN": 73.4, "PBEsol": 70.0, "LDA": 70.2, "HSE06": 67.9}, {"member": "n = 2 (Hf28Mg2W2O64)", "note": "Its own record lists a doubt. In r²SCAN the band by the tetragonal structure settled on another way than in r²SCAN+rVV10, so its top (61.4 meV per formula unit) isn't counted as this route's barrier.", "r²SCAN+rVV10": 64.6, "PBEsol": 60.5, "LDA": 63.2, "HSE06": 55.6}], "agreement": {"margin": 2.0, "all methods": {"on_each_member's_sign": {"agree": 3, "disagree": 0}, "on_each_pair's_order": {"agree": 3, "disagree": 0}}, "PBEsol against r²SCAN+rVV10": {"on_each_member's_sign": {"agree": 3, "disagree": 0}, "on_each_pair's_order": {"agree": 3, "disagree": 0}, "mean_difference": -5.0, "mean_absolute_difference_as_percent_of_the_mean_size": 6.7, "mean_absolute_difference_in_changes_between_members_as_percent_of_their_mean_size": 8.1}, "LDA against r²SCAN+rVV10": {"on_each_member's_sign": {"agree": 3, "disagree": 0}, "on_each_pair's_order": {"agree": 3, "disagree": 0}, "mean_difference": -4.33, "mean_absolute_difference_as_percent_of_the_mean_size": 5.8, "mean_absolute_difference_in_changes_between_members_as_percent_of_their_mean_size": 25.2}, "HSE06 against r²SCAN+rVV10": {"on_each_member's_sign": {"agree": 3, "disagree": 0}, "on_each_pair's_order": {"agree": 3, "disagree": 0}, "mean_difference": -7.2, "mean_absolute_difference_as_percent_of_the_mean_size": 9.6, "mean_absolute_difference_in_changes_between_members_as_percent_of_their_mean_size": 17.1}, "r²SCAN against r²SCAN+rVV10": {"on_each_member's_sign": {"agree": 2, "disagree": 0}, "on_each_pair's_order": {"agree": 1, "disagree": 0}, "mean_difference": -1.35, "mean_absolute_difference_as_percent_of_the_mean_size": 1.7, "mean_absolute_difference_in_changes_between_members_as_percent_of_their_mean_size": 6.7}}}, {"quantity": "the barrier to uniform reversal across the cation planes, in meV per formula unit", "methods_and_checks": ["DFT, from structures that the learned potential PET-MAD proposed. Each semilocal functional has its own relaxations, and any other method is a single point on those of r²SCAN+rVV10. A barrier is its top over the starting state, so it leaves out the larger climb from any lower structure on the way. Barriers have no measured values. The nearest checks against measurements follow, for r²SCAN+rVV10. The steepest slope of a uniform reversal's energy against its polarisation, on the route where it's least, against the coercive fields along c of (111) HfO2 films with Ce, Y or Zr: 7.7 times as large on 5 values (mark 50%). This missed our marks. Films switch by nuclei and moving walls."], "members": [{"member": "n = 0 (Hf32O64)", "r²SCAN+rVV10": 167.7, "r²SCAN": 182.0, "PBEsol": 170.5, "LDA": 166.2, "HSE06": 200.1, "RPA@r²SCAN": 180.2}, {"member": "n = 1 (Hf30MgWO64)", "r²SCAN+rVV10": 163.6, "r²SCAN": 176.7, "PBEsol": 163.8, "LDA": 159.8, "HSE06": 193.2}, {"member": "n = 2 (Hf28Mg2W2O64)", "r²SCAN+rVV10": 149.7, "r²SCAN": 161.9, "PBEsol": 151.7, "LDA": 149.1, "HSE06": 177.4}], "agreement": {"margin": 2.0, "all methods": {"on_each_member's_sign": {"agree": 3, "disagree": 0}, "on_each_pair's_order": {"agree": 3, "disagree": 0}}, "r²SCAN against r²SCAN+rVV10": {"on_each_member's_sign": {"agree": 3, "disagree": 0}, "on_each_pair's_order": {"agree": 3, "disagree": 0}, "mean_difference": 13.2, "mean_absolute_difference_as_percent_of_the_mean_size": 8.2, "mean_absolute_difference_in_changes_between_members_as_percent_of_their_mean_size": 11.7}, "PBEsol against r²SCAN+rVV10": {"on_each_member's_sign": {"agree": 3, "disagree": 0}, "on_each_pair's_order": {"agree": 3, "disagree": 0}, "mean_difference": 1.67, "mean_absolute_difference_as_percent_of_the_mean_size": 1.0, "mean_absolute_difference_in_changes_between_members_as_percent_of_their_mean_size": 14.4}, "LDA against r²SCAN+rVV10": {"on_each_member's_sign": {"agree": 3, "disagree": 0}, "on_each_pair's_order": {"agree": 3, "disagree": 0}, "mean_difference": -1.97, "mean_absolute_difference_as_percent_of_the_mean_size": 1.2, "mean_absolute_difference_in_changes_between_members_as_percent_of_their_mean_size": 17.8}, "HSE06 against r²SCAN+rVV10": {"on_each_member's_sign": {"agree": 3, "disagree": 0}, "on_each_pair's_order": {"agree": 3, "disagree": 0}, "mean_difference": 29.9, "mean_absolute_difference_as_percent_of_the_mean_size": 18.6, "mean_absolute_difference_in_changes_between_members_as_percent_of_their_mean_size": 26.1}}}, {"quantity": "the barrier on the lowest free path found, in meV per formula unit", "methods_and_checks": ["DFT, from structures that the learned potential PET-MAD proposed. Each semilocal functional has its own relaxations, and any other method is a single point on those of r²SCAN+rVV10. A barrier is its top over the starting state, so it leaves out the larger climb from any lower structure on the way. On a free path the rows of atoms needn't reverse in step, so its barrier depends on the cell's size. The main method is r²SCAN+rVV10. The other methods have only the saddle that is highest in the main one. Barriers have no measured values. The nearest checks against measurements follow, for r²SCAN+rVV10. The steepest slope of a uniform reversal's energy against its polarisation, on the route where it's least, against the coercive fields along c of (111) HfO2 films with Ce, Y or Zr: 7.7 times as large on 5 values (mark 50%). This missed our marks. Films switch by nuclei and moving walls."], "members": [{"member": "n = 0 (Hf32O64)", "r²SCAN+rVV10": 60.9, "r²SCAN": 65.4, "PBEsol": 60.0, "LDA": 59.7}, {"member": "n = 1 (Hf30MgWO64)", "r²SCAN+rVV10": 56.9, "PBEsol": 56.0, "LDA": 55.9}, {"member": "n = 2 (Hf28Mg2W2O64)", "r²SCAN+rVV10": 51.2, "PBEsol": 46.8, "LDA": 48.2}]}, {"quantity": "the polarisation that reverses by the tetragonal structure, in μC/cm²", "methods_and_checks": ["DFT, from structures that the learned potential PET-MAD proposed. Each semilocal functional has its own relaxations, and any other method is a single point on those of r²SCAN+rVV10. The nearest checks against measurements follow, for r²SCAN+rVV10. The polarisation by the tetragonal route, against spontaneous ones inferred from Y-doped HfO2 films: 12% off on 3 values (mark 20%). This met our marks. That polarisation, against √3 times the remanent one of (111) HfO2 films with Ce, Y or Zr: 2.1 times as large on 5 values (mark 20%); the changes are 46% off; 2 of 2 go the right way. This missed our marks. A remanent value counts only the part of a film that is polar and switches."], "members": [{"member": "n = 0 (Hf32O64)", "r²SCAN+rVV10": 53.9, "r²SCAN": 52.2, "PBEsol": 54.4, "LDA": 56.9}, {"member": "n = 1 (Hf30MgWO64)", "r²SCAN+rVV10": 53.5, "r²SCAN": 51.2, "PBEsol": 53.7, "LDA": 56.5}, {"member": "n = 2 (Hf28Mg2W2O64)", "r²SCAN+rVV10": 53.6, "r²SCAN": 51.0, "PBEsol": 53.8, "LDA": 56.6}], "agreement": {"margin": 0.3, "all methods": {"on_each_member's_sign": {"agree": 3, "disagree": 0}, "on_each_pair's_order": {"agree": 1, "disagree": 0, "too_close_to_tell": 2}}, "r²SCAN against r²SCAN+rVV10": {"on_each_member's_sign": {"agree": 3, "disagree": 0}, "on_each_pair's_order": {"agree": 1, "disagree": 0, "too_close_to_tell": 2}, "mean_difference": -2.2, "mean_absolute_difference_as_percent_of_the_mean_size": 4.1, "mean_absolute_difference_in_changes_between_members_as_percent_of_their_mean_size": null}, "PBEsol against r²SCAN+rVV10": {"on_each_member's_sign": {"agree": 3, "disagree": 0}, "on_each_pair's_order": {"agree": 1, "disagree": 0, "too_close_to_tell": 2}, "mean_difference": 0.3, "mean_absolute_difference_as_percent_of_the_mean_size": 0.6, "mean_absolute_difference_in_changes_between_members_as_percent_of_their_mean_size": null}, "LDA against r²SCAN+rVV10": {"on_each_member's_sign": {"agree": 3, "disagree": 0}, "on_each_pair's_order": {"agree": 1, "disagree": 0, "too_close_to_tell": 2}, "mean_difference": 3.0, "mean_absolute_difference_as_percent_of_the_mean_size": 5.6, "mean_absolute_difference_in_changes_between_members_as_percent_of_their_mean_size": null}}}, {"quantity": "the polarisation that reverses across the cation planes, in μC/cm²", "methods_and_checks": ["DFT, from structures that the learned potential PET-MAD proposed. Each semilocal functional has its own relaxations, and any other method is a single point on those of r²SCAN+rVV10. The nearest checks against measurements follow, for r²SCAN+rVV10. The polarisation by the tetragonal route, against spontaneous ones inferred from Y-doped HfO2 films: 12% off on 3 values (mark 20%). This met our marks. That polarisation, against √3 times the remanent one of (111) HfO2 films with Ce, Y or Zr: 2.1 times as large on 5 values (mark 20%); the changes are 46% off; 2 of 2 go the right way. This missed our marks. A remanent value counts only the part of a film that is polar and switches."], "members": [{"member": "n = 0 (Hf32O64)", "r²SCAN+rVV10": 68.2, "r²SCAN": 69.3, "PBEsol": 67.7, "LDA": 67.4}, {"member": "n = 1 (Hf30MgWO64)", "r²SCAN+rVV10": 69.0, "r²SCAN": 70.7, "PBEsol": 68.8, "LDA": 68.2}, {"member": "n = 2 (Hf28Mg2W2O64)", "r²SCAN+rVV10": 69.3, "r²SCAN": 71.1, "PBEsol": 69.2, "LDA": 68.6}], "agreement": {"margin": 0.3, "all methods": {"on_each_member's_sign": {"agree": 3, "disagree": 0}, "on_each_pair's_order": {"agree": 2, "disagree": 0, "too_close_to_tell": 1}}, "r²SCAN against r²SCAN+rVV10": {"on_each_member's_sign": {"agree": 3, "disagree": 0}, "on_each_pair's_order": {"agree": 2, "disagree": 0, "too_close_to_tell": 1}, "mean_difference": 1.53, "mean_absolute_difference_as_percent_of_the_mean_size": 2.2, "mean_absolute_difference_in_changes_between_members_as_percent_of_their_mean_size": 63.6}, "PBEsol against r²SCAN+rVV10": {"on_each_member's_sign": {"agree": 3, "disagree": 0}, "on_each_pair's_order": {"agree": 2, "disagree": 0, "too_close_to_tell": 1}, "mean_difference": -0.267, "mean_absolute_difference_as_percent_of_the_mean_size": 0.4, "mean_absolute_difference_in_changes_between_members_as_percent_of_their_mean_size": 36.4}, "LDA against r²SCAN+rVV10": {"on_each_member's_sign": {"agree": 3, "disagree": 0}, "on_each_pair's_order": {"agree": 2, "disagree": 0, "too_close_to_tell": 1}, "mean_difference": -0.767, "mean_absolute_difference_as_percent_of_the_mean_size": 1.1, "mean_absolute_difference_in_changes_between_members_as_percent_of_their_mean_size": 9.1}}}]}